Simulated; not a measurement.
{"formula": "CaPr2B10O19", "space_group": "C2", "property": "effective masses", "method": {"name": "r²SCAN without spin–orbit coupling or phonons, as the bare bands' conductivity masses, averaged over each edge's carriers at 300 K", "program": "Our DFT code and BoltzTraP2 26.3.1"}, "notes": ["A carrier's mass is the harmonic mean over directions.", "The distance to the next band is the least at one k-point, among the states within 0.1 eV of the edge.", "A density-of-states mass gives the effective density of states at 300 K, and can lie under the conductivity mass where a band isn't parabolic.", "Real 4f levels, which are left out, can lie within the gap, and then take the place of a band edge.", "Values are capped at 50 mₑ. A heavier mass is only rough, and the interpolation's noise can make it far too light.", "Coordinates of k are in the reciprocal axes of the conventional cell.", "The remaining notes are on the crystal's structure and ground state.", "Pr is calculated as trivalent, with its 4f electrons held in the core, so their moment and levels are left out. Its PAW file is pslibrary's, regenerated with an added f projector that was set by agreement with VASP.", "Pr's filled 4f level can really lie above the anions' bands, and narrow the gap greatly.", "The gap in r²SCAN is usually too narrow, unless a real 4f level lies inside it."], "caution": "Some of these results are doubtful; see the notes after them.", "values": {"electron_mass_mₑ": 14, "electron_masses_by_direction_mₑ": {"along b": 9.1, "at 10° from [101]": 14, "at 21° from [10−1]": 27}, "electron_density_of_states_mass_mₑ": 14, "effective_density_of_conduction_states_at_300_K_per_cm3": 1.3e+21, "conduction_bottom_at": "zone-boundary point k = (0, 0, 0.5)", "distance_to_the_next_conduction_band_eV": 0.01, "hole_mass_mₑ": 15, "hole_masses_by_direction_mₑ": {"at 24° from [101]": 10, "along b": 12, "at 13° from [10−1]": "over 50"}, "hole_density_of_states_mass_mₑ": 12, "effective_density_of_valence_states_at_300_K_per_cm3": 1e+21, "valence_top_at": "Γ", "distance_to_the_next_valence_band_eV": 0.0}, "structure": {"cell": {"a": 10.972, "b": 6.545, "c": 9.095, "beta": 91.59}, "sites": [["Ca", "2a", 0, -0.006, 0], ["Pr", "4c", 0.1602, 0.1762, 0.6412], ["B", "4c", 0.0404, 0.5019, 0.3406], ["B", "4c", 0.0688, 0.8711, 0.3744], ["B", "4c", 0.1132, 0.7394, 0.7706], ["B", "4c", 0.1748, 0.192, 0.2938], ["B", "4c", 0.2323, 0.2004, 0.0291], ["O", "2b", 0, 0.9447, 0.5], ["O", "4c", 0.0136, 0.8883, 0.754], ["O", "4c", 0.0713, 0.532, 0.7214], ["O", "4c", 0.0725, 0.3019, 0.3706], ["O", "4c", 0.1138, 0.6568, 0.3881], ["O", "4c", 0.1455, 0.179, 0.1379], ["O", "4c", 0.1476, 0.7329, 0.9272], ["O", "4c", 0.1806, 0.9914, 0.3663], ["O", "4c", 0.1922, 0.1798, 0.8898], ["O", "4c", 0.2141, 0.8062, 0.6802]], "relaxed_in": "r²SCAN", "starting_structure": "a calculated one from the Open Quantum Materials Database"}, "ground_state": {"method": "r²SCAN", "program": "our DFT code", "energy_above_hull_meV_per_atom": 0, "magnetic_order_without_4f_moments": "none"}, "notes_on_the_results": {"notes": ["The conduction band comes within 0.02 eV of its bottom at Γ too.", "Holes, whose edge lies at Γ: 10.1 mₑ at 24° from [101], 12.4 along b and 66 at 13° from [10−1], with a harmonic mean of 15.4. Their density-of-states mass, with all bands and valleys, is 11.7 mₑ. At the edge's own wavevector, the next band lies 0.13 eV lower. Among the states within 0.1 eV of the edge, that vertical distance falls to zero."], "on_the_method": {"known_error": "We have no test on bands as narrow as its electrons' and holes', whose masses depend strongly on the functional, and whose real carriers often hop as small polarons."}}, "run_times": {"this_property": ["Our DFT code, r²SCAN single point with band energies, 4 runs (32 atoms, 36 k-points): from 20 s (bands at 53 k-points) to 1.8 min (bands at 320 k-points) on 16 vCPUs (Intel Xeon), summing to 4.3 min.", "Our DFT code, r²SCAN single point with band energies, 2 runs (32 atoms, 36 k-points): 31 s (bands at 5 k-points) and 31 s (bands at 1 k-point) on 4 vCPUs (Intel Xeon).", "BoltzTraP2, band interpolation and Boltzmann transport (32 atoms, 10 bands, 313 irreducible k-points): 9 s on 4 vCPUs (Intel Xeon).", "Together these used 74 vCPU-minutes."]}}